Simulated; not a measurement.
{"formula": "LaYCuZn", "space_group": "P4mm", "property": "plasma frequency and Fermi velocity", "method": {"name": "r²SCAN", "program": "The DFT code and BoltzTraP2 26.3.1", "known_error": "In our tests on 28 metals, its plasma frequencies missed the measured ones by 13% in the median and were mostly too high, most of all in the magnets Fe and FeSn, at 1.7 and 2.6 times the measured."}, "notes": ["BoltzTraP2 interpolated the bands from 216 irreducible k-points. The sums over the Fermi surface are at 300 K, without spin–orbit coupling. The plasma frequency is Drude's, unscreened. All electrons are taken to have one mean free path λ, which isn't calculated. Correlations that make electrons heavier are left out.", "These are the figures of the magnetic order that is given, and can change much with that order."], "caution": "The crystal's structure or ground state is in some doubt; see the notes after the results.", "values": {"plasma_frequency_eV": 3.99, "rms_fermi_velocity_1e5_m_per_s": 4.52, "resistivity_times_mean_free_path_1e-16_ohm_m2": 15.0, "lowest_plasma_frequency_eV": 3.62, "highest_plasma_frequency_eV": 4.16, "resistivity_times_mean_free_path_along_best_axis_1e-16_ohm_m2": 13.7, "resistivity_times_mean_free_path_along_worst_axis_1e-16_ohm_m2": 18.5, "spin_polarisation_of_current_percent": -7}, "structure": {"cell": {"a": 3.58, "c": 7.312}, "sites": [["La", "1a", 0, 0, 0], ["Y", "1a", 0, 0, 0.4842], ["Cu", "1b", 0.5, 0.5, 0.2765], ["Zn", "1b", 0.5, 0.5, 0.7177]], "relaxed_in": "r²SCAN", "starting_structure": "a calculated one from the Alexandria database"}, "ground_state": {"method": "r²SCAN", "program": "dft", "energy_above_hull_meV_per_atom": 33, "magnetic_order": "ferromagnetic", "kind_of_order_is_decided_in_this_method": false}, "notes_on_the_results": {"notes": ["The plasma frequency is 4.16 eV in the ab plane and 3.62 along c, with a root mean square of 3.99.", "The resistivity times λ is 13.7 × 10⁻¹⁶ Ω m² in the ab plane and 18.5 along c, with a harmonic mean of 15.0.", "The mean plasma frequency is 2.73 eV for the majority spin and 2.92 eV for the minority spin, which add in squares. In these sums the two spins have 0.37 and 0.33 states per eV and atom, with root-mean-square velocities of 4.22 and 4.83 × 10⁵ m/s. With one relaxation time, the current's spin polarisation is 7%, in favour of the minority spin.", "The remaining notes are on the crystal's structure and ground state.", "The magnetic order is undecided, since the lowest states are too close to rank with confidence. DFT often gives a metal weak moments that the real one lacks, so this one's may not be real."]}, "run_times": {"this_property": ["r²SCAN single point with band energies, 3 runs (4 atoms, 2,250 k-points, spin-polarised): from 18 s (bands at 90 k-points) to 30 s (bands at 320 k-points) on 16 vCPUs (AMD EPYC), summing to 73 s.", "BoltzTraP2, band interpolation and Boltzmann transport, 2 runs (4 atoms, 10 bands): 9 s (90 irreducible k-points) and 11 s (216 irreducible k-points) on 4 vCPUs (AMD EPYC).", "Together these used 21 vCPU-minutes."]}}